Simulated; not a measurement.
{"formula": "Cs3PuS3", "space_group": "P-1", "property": "relaxed structure and formation energy", "method": {"name": "r²SCAN+rVV10", "program": "dft", "known_error": "On compounds of Pa to Cm in our tests, with or without rVV10, it missed over 50 measured formation enthalpies by 0.07 to 0.08 eV per atom and 147 volumes by 2.2% on average."}, "notes": ["A learned potential took the relaxation's first steps, and DFT finished it. No distortion of lower symmetry was looked for, except any that an order of spins or orbitals brings, so the crystal may be unstable against one.", "The values with spin–orbit coupling rest on a further run, with no atom moved and the spins started along c. All the others leave it out. With Pa to Cm we haven't tested the coupling's effect on the formation energy against measurement, and it can differ much between functionals and between programs.", "The hull is built from a list of measured and predicted phases of these elements, in the same method. Most of those were relaxed by a learned potential and then loosely by DFT, which in a few left the potential's cell as it was.", "In our tests the cohesive energies of Th to Cm missed by up to 1 eV per atom.", "The density takes Pu's mass number as 244.", "A label such as Cs1 counts that element's sites, in the structure's order.", "The formation energy is relative to bcc Cs, distorted δ-Pu (not its usual form, antiferromagnetic in r²SCAN+rVV10, unlike the real metal) and orthorhombic S₈.", "Our list of phases has no other structure of this formula, so none was compared.", "A partly filled 5f shell has several states in r²SCAN, and a calculation can end in one that is up to 0.1 eV per atom above the lowest, with another gap and another ranking of the magnetic orders. An order of the 5f electrons can distort a crystal far more here than it really does: in our tests it strained a cubic one by 3.5%.", "The moments on plutonium are the spins alone, without the orbital moment, which opposes the spin and is usually as large or larger. The real moments on plutonium, and their order, may be quite different, or they may vanish. With five 5f electrons plutonium's real moment is about 1 μB at most, and with six it is zero, so a larger spin here doesn't mean a larger real moment.", "Plutonium has no stable isotope, so this crystal is radioactive.", "With spin–orbit coupling a gap in r²SCAN+rVV10 is usually too narrow, so it needn't be nearer the real one than the gap without.", "r²SCAN+rVV10 can choose the wrong magnetic order, or give one to a crystal that really has none."], "caution": "Some of these results are doubtful; see the notes after them.", "structure": {"cell": {"a": 8.484, "b": 8.5, "c": 8.668, "alpha": 95.54, "beta": 112.82, "gamma": 96.18}, "sites": [["Cs", "2i", 0.1343, 0.3636, 0.1188], ["Cs", "2i", 0.2388, 0.9956, 0.7409], ["Cs", "2i", 0.3187, 0.5033, 0.6737], ["Pu", "2i", 0.3228, 0.8615, 0.3124], ["S", "2i", 0.0485, 0.7212, 0.338], ["S", "2i", 0.3411, 0.7269, 0.0381], ["S", "2i", 0.4031, 0.1833, 0.4169]], "relaxed_in": "r²SCAN+rVV10", "before_relaxation": {"source": "a calculated one from the Alexandria database", "space_group": "C2/m", "cell": {"a": 9.576, "b": 14.69, "c": 8.611, "beta": 100.46}, "sites": [["Cs", "4g", 0, 0.183, 0], ["Cs", "4h", 0, 0.2497, 0.5], ["Cs", "4i", 0.374, 0, 0.1394], ["Pu", "4i", 0.1809, 0, 0.6394], ["S", "4i", 0.0893, 0, 0.3226], ["S", "8j", 0.1916, 0.3558, 0.2267]]}}, "values": {"formation_energy_eV_per_atom": -1.567, "energy_above_hull_meV_per_atom": 99, "cohesive_energy_eV_per_atom": 3.75, "band_gap_eV": 0.74, "gap_is_direct": true, "least_direct_gap_eV": 0.74, "density_g_per_cm3": 4.33, "volume_Å3_per_atom": 40.44, "magnetic_order": "antiferromagnetic", "kind_of_order_is_decided_in_this_method": false, "net_moment_μB_per_formula_unit": 0.0, "formation_energy_with_spin_orbit_eV_per_atom": -1.562, "band_gap_with_spin_orbit_eV": 0.62, "dimensions_of_bonding": 3, "is_polar": false, "nearest_neighbours_Å": {"Pu–S": 2.6, "Cs–S": 3.34}, "neighbours": {"Cs1": "5 S at 3.34 to 3.72 Å and 1 Cs at 3.64 Å", "Cs2": "6 S at 3.53 to 4.15 Å and 2 Pu at 4.00 and 4.12 Å", "Cs3": "6 S at 3.43 to 3.87 Å", "Pu": "4 S (2 at 2.60, 1 at 2.68 and 1 at 2.72 Å) [PuS₄, with angles of 90 to 123°]", "S1 and S2": "1 Pu at 2.60 Å and 6 Cs at 3.43 to 3.87 Å", "S3": "2 Pu at 2.68 and 2.72 Å (90° apart) and 5 Cs at 3.34 to 4.15 Å"}, "shortest_distances_of_other_pairs_Å": {"Pu–Pu": 3.82}, "lowest_mixture_of_other_formulas": [{"formula": "CsPuS2", "space_group": "P6_3/mmc", "share_of_atoms": 0.571, "formation_energy_eV_per_atom": -1.956, "structure_is_from": "Alexandria"}, {"formula": "Cs2S", "space_group": "Pnma", "share_of_atoms": 0.429, "formation_energy_eV_per_atom": -1.279, "structure_is_from": "the Materials Project"}], "energy_above_that_mixture_meV_per_atom": 99}, "notes_on_the_results": {"notes": ["The crystal's relaxation began in space group C2/m with 14 atoms in the primitive cell, and didn't keep that symmetry.", "Through its 4 S, Pu shares an edge with 1 Pu. That count leaves out Cs.", "The magnetic order is undecided, since the lowest states are too close to rank with confidence.", "Its gap is called direct or indirect in the zone of the magnetic cell, which is twice as large as the crystal's primitive cell and folds its bands. r²SCAN puts the filled 5f levels of plutonium too high and the empty ones too low, so the real gap may be much wider than r²SCAN's.", "Spin–orbit coupling changes the gap by at most a third, and on average narrows the direct gaps by under a third of the least one, so the bands are taken not to be inverted by it."]}, "run_times": {"relaxation_and_ground_state": ["The learned potential PET-OMat, first guess at the structure, which DFT may not use (14 atoms): 11 s on 4 vCPUs (AMD EPYC).", "r²SCAN+rVV10 single point (14 atoms, 16 k-points, spin-polarised): 2.7 min on 4 vCPUs (Intel Xeon).", "r²SCAN+rVV10 single point, 20 runs (spin-polarised): from 19 s (14 atoms, 3×3×3 k-mesh, light settings) to 5.3 min (28 atoms, 12 k-points, light settings) on 16 vCPUs (Intel Xeon), summing to 26 min.", "r²SCAN+rVV10 relaxation, 5 runs (spin-polarised): from 91 s (14 atoms, 80 k-points, 2 steps) to 32 min (28 atoms, 24 k-points, 14 steps) on 16 vCPUs (Intel Xeon), summing to 55 min.", "r²SCAN+rVV10 single point with band energies, 3 runs (28 atoms, spin-polarised): from 3.9 min (18 k-points, bands at 13 k-points) to 12 min (40 k-points, bands at 105 k-points) on 16 vCPUs (Intel Xeon), summing to 23 min.", "r²SCAN+rVV10+SOC single point with band energies, 2 runs (28 atoms, 18 k-points): 52 min (bands at 13 k-points) and 5.0 h (with a search for the band edges over many further k-points) on 16 vCPUs (Intel Xeon).", "Together these used 121 vCPU-hours."]}}